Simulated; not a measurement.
{"formula": "NaZr2TiF11", "space_group": "C2/m", "property": "orbital make-up of the electronic states", "method": {"name": "r²SCAN+U (U = 1.4 eV on Ti), with Löwdin's projections of the states", "program": "our DFT code", "known_error": "In our tests on eleven compounds of Cr to Ni, VASP's U, which acts on other orbitals than our DFT code's, gave the d states 1 to 9 points more of the valence edge, in one made the lowest empty state another band's, and moved the d states' centre up by up to 0.4 eV and the anion's p down by up to 0.6 in the five where those were compared, while another choice of orbitals often changes a share by 10 to 60% of itself."}, "notes": ["Our DFT code projects the states on free atoms' orbitals, made orthogonal by Löwdin's method, and our own script averages over energy, so counts and shares are approximate.", "A shell's centre is the mean energy of the middle 80% of its filled states, over all its element's atoms, and its marks are the means around their 10% and 90% points. Its count includes its share of the bonds, so a formally empty shell has one too.", "What a shell has below the lowest energy that is counted, as in the 2s bands of N, O and F, is left out, so its count can be short.", "Energies are from the valence-band top, and states are counted down to −12 eV. A shell may have gaps between its marks, so its centre is a mean and needn't be a level. Weight in a distant band can pull a mark far out, and the centre too.", "The U lowers the filled states of the shell that it acts on and raises the empty ones, so these figures depend on its size.", "The shares of the highest filled and the lowest empty state are means over any states that are degenerate with them. Those within 0.3 eV can differ, since a flatter band nearby can outweigh that state.", "The rest of the states lies in shells that aren't named, such as most elements' outer s, or in no orbital, as between the atoms. Most metals' empty p shells aren't projected on, so their neighbours' counts and shares take in part of that weight.", "The remaining notes are on the crystal's structure and ground state.", "In our tests on five chlorides and bromides, the gap in r²SCAN with a U was up to 1.5 eV too narrow. We have tested no fluoride, whose gap may be several eV too narrow.", "r²SCAN+U can choose the wrong magnetic order, or give one to a crystal that really has none."], "caution": "The crystal's structure or ground state is in some doubt; see the notes after the results.", "structure": {"cell": {"a": 9.239, "b": 6.81, "c": 7.855, "beta": 116.3}, "sites": [["Na", "2a", 0, 0, 0], ["Zr", "4i", 0.4984, 0, 0.7679], ["Ti", "2c", 0, 0, 0.5], ["F", "2d", 0, 0.5, 0.5], ["F", "4g", 0, 0.3304, 0], ["F", "4i", 0.2531, 0, 0.6478], ["F", "4i", 0.2652, 0, 0.1075], ["F", "8j", 0.0122, 0.2087, 0.3037]], "relaxed_in": "r²SCAN+U (U = 1.4 eV on Ti)", "starting_structure": "a calculated one from the Materials Project"}, "values": {"filled_shells": {"Zr 4d": {"electrons_per_atom": 1.5, "centre_eV": -8.46, "lower_mark_eV": -9.5, "upper_mark_eV": -7.0}, "Ti 3d": {"electrons_per_atom": 2.4, "centre_eV": -1.32, "lower_mark_eV": -7.9, "upper_mark_eV": -0.1}, "F 2p": {"electrons_per_atom": 5.6, "centre_eV": -7.34, "lower_mark_eV": -8.9, "upper_mark_eV": -6.3}}, "shares_within_0.3_eV_of_the_valence_band_top_percent": {"Ti 3d": 90, "F 2p": 5, "Zr 4d": 4, "the rest": 1}, "shares_within_0.3_eV_of_the_conduction_band_bottom_percent": {"Zr 4d": 84, "F 2p": 12, "Ti 3d": 2, "the rest": 2}, "shares_of_the_highest_filled_state_percent": {"Ti 3d": 91, "F 2p": 7, "Zr 4d": 2, "the rest": 1}, "shares_of_the_lowest_empty_state_percent": {"Zr 4d": 89, "F 2p": 10, "the rest": 1}, "other_spins_edge_below_the_valence_band_top_eV": 5.86, "other_spins_edge_above_the_conduction_band_bottom_eV": 0.05, "top_and_bottom_have_opposite_spins": false}, "ground_state": {"method": "r²SCAN+U", "program": "our DFT code", "energy_above_hull_meV_per_atom": 12, "magnetic_order": "ferromagnetic", "kind_of_order_is_decided_in_this_method": false}, "notes_on_the_results": {"notes": ["The remaining notes are on the crystal's structure and ground state.", "The magnetic order is undecided, since the lowest states are too close to rank with confidence.", "The gap depends on the order: in r²SCAN+U and on the same k-points, another state, with opposed spins and no net moment, has a gap that is 0.08 eV wider.", "The electrons with a U may settle in several states, and this is the lowest that a search found in this cell."]}, "run_times": {"this_property": ["Our DFT code, r²SCAN+U single point with density of states (15 atoms, 100 k-points, 968-point k-mesh for the density of states, spin-polarised): 59 s on 16 vCPUs (AMD EPYC)."]}}